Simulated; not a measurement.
{"formula": "K2Ga2As2O7", "space_group": "Imm2", "property": "electric field gradients and quadrupole couplings", "method": {"name": "r²SCAN", "program": "dft", "known_error": "In our tests on 74 crystals, 83 quadrupole couplings of various elements lay typically 10% from the measured ones, and within 25% four times in five, though small ones can be far off."}, "notes": ["The gradients are for atoms at rest. Vzz is the tensor's principal value of largest size. A coupling is the size of eQVzz/h, for the isotope's tabulated quadrupole moment Q (Stone, IAEA, INDC(NDS)-0833, 2021). A site's number counts its element's sites in the structure's order.", "The remaining notes are on the crystal's structure and ground state.", "The gap in r²SCAN is typically 20 to 30% too narrow, by our tests."], "structure": {"cell": {"a": 5.494, "b": 9.466, "c": 8.992}, "sites": [["K", "2a", 0, 0, 0], ["K", "2b", 0, 0.5, 0.1818], ["Ga", "4d", 0, 0.1698, 0.3979], ["As", "4d", 0, 0.2842, 0.7324], ["O", "2a", 0, 0, 0.3046], ["O", "4d", 0, 0.1474, 0.6004], ["O", "8e", 0.2406, 0.2156, 0.8436]], "relaxed_in": "r²SCAN", "starting_structure": "a calculated one, made by putting other elements into a structure from the Materials Project or the Crystallography Open Database and relaxing it with the learned potential PET-OMat"}, "values": {"sites": {"K1": {"Vzz_1e21_V_per_m2": 2.16, "asymmetry": 0.29, "isotope": "39K", "quadrupole_coupling_size_MHz": 3.15, "highest_NQR_line_MHz": 1.6}, "K2": {"Vzz_1e21_V_per_m2": 2.51, "asymmetry": 0.36, "isotope": "39K", "quadrupole_coupling_size_MHz": 3.65, "highest_NQR_line_MHz": 1.87}, "Ga": {"Vzz_1e21_V_per_m2": -2.78, "asymmetry": 0.72, "isotope": "69Ga", "quadrupole_coupling_size_MHz": 11.5, "highest_NQR_line_MHz": 6.22}, "As": {"Vzz_1e21_V_per_m2": -24.6, "asymmetry": 0.12, "Vzz_axis": "at 57° to its shortest bond (to O)", "isotope": "75As", "quadrupole_coupling_size_MHz": 185, "highest_NQR_line_MHz": 92.8}, "O1": {"Vzz_1e21_V_per_m2": 8.34, "asymmetry": 0.65, "isotope": "17O", "quadrupole_coupling_size_MHz": 5.16, "highest_NQR_line_MHz": 1.45}, "O2": {"Vzz_1e21_V_per_m2": 10.0, "asymmetry": 0.34, "isotope": "17O", "quadrupole_coupling_size_MHz": 6.19, "highest_NQR_line_MHz": 1.82}, "O3": {"Vzz_1e21_V_per_m2": 9.12, "asymmetry": 0.66, "isotope": "17O", "quadrupole_coupling_size_MHz": 5.64, "highest_NQR_line_MHz": 1.58}}}, "ground_state": {"method": "r²SCAN", "program": "dft", "energy_above_hull_meV_per_atom": 23, "magnetic_order": "none"}, "notes_on_the_results": {"notes": ["Among the atoms of As, Vzz lies along 2 different directions.", "By Löwdin's projections, As's p orbital along the axis of Vzz holds 1.02 electrons, and the two across it 0.60 each on average. These counts move charge from anions to cations, so they compare only between sites with like neighbours, and to about 0.03 electron. In our tests such counts followed large changes of a gradient, but not always those of about 10%.", "The remaining notes are on the crystal's structure and ground state.", "The crystal lies 23 meV per atom above another structure of this formula, one built by analogy with a form of K₂Ga₂Sb₂O₇, in space group P-3m1."]}, "run_times": {"this_property": ["r²SCAN single point with electric field gradients (13 atoms, 180 k-points): 30 s on 4 vCPUs (Intel Xeon).", "r²SCAN single point (13 atoms, 180 k-points): 42 s on 4 vCPUs (Intel Xeon).", "Together these used 4.8 vCPU-minutes."]}}